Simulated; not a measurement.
{"formula": "MgS", "space_group": "Fm-3m", "property": "point defect", "of": {"defect": "Cl on S's site"}, "method": {"name": "r²SCAN supercell at one k-point, searched from several starting structures in PBEsol, corrected for its size, and set against HSE06's band edges", "program": "VASP 6.6.1, with our DFT code for the band edges and the permittivity, and pydefect 0.10.1 for the correction", "known_error": "Twenty donors' levels were 0.15 eV from measured ones on average, but the seven deeper than 0.1 eV were 0.4 off and the worst 1.4; formation energies were 0.5 eV off for Schottky and Frenkel pairs, nearly all in halides, and a like calculation of neutral oxygen vacancies was 0.8 eV off."}, "notes": ["Charges from +1 to −1 were calculated, in a supercell of 54 atoms whose images lie 11.0 Å apart. There, at one mean-value k-point, away from Γ, VASP relaxed seven defect structures with PBEsol, and then, with r²SCAN, the best at each charge that the defect held. A relaxation stops, often at its first step in the second functional, once it is predicted to gain under 4 meV more in the first or 8 meV in the second, and that gain is counted. One that runs out of steps may have up to 50 meV left. The size correction (after Kumagai and Oba) uses a static permittivity of 14.5.", "Aligned by the mean electrostatic potential, HSE06's valence-band top lies 0.43 eV below r²SCAN's, and its conduction-band bottom 0.06 eV below r²SCAN's, whose gap is 3.43 eV with the supercell's settings. Unless it is said below, a deep level stays put while those edges move, so its depth changes by that edge's shift.", "A DX centre isn't ruled out, since the search has missed that deep state of charge −1 in other such donors. Only the nearest neighbours are listed, so longer bonds may be left out. HSE06 often makes so wide a gap too narrow, by a few tenths of an eV or, in the widest, by over 2 eV, so levels may lie further from one edge or both than is given, and one just inside the true gap may be missed. The edges' error also passes into the formation energies of charged states, and of those with a shallow or localised carrier.", "The remaining notes are on the crystal's structure and ground state.", "The gap in r²SCAN is typically 20 to 30% too narrow, by our tests."], "caution": "The crystal's structure or ground state is in some doubt; see the notes after the results.", "values": {"host_band_gap_eV": 3.81, "stable_charges": [1, 0], "further_charges_may_be_stable": true, "transition_levels": [{"charges": "+1/0", "above_valence_band_eV": 3.78, "below_conduction_band_eV": 0.02, "kind": "shallow donor"}], "formation_energy_with_fermi_level_at_valence_band_top_eV": {"+1": -2.4, "0": 1.38}, "formation_energy_with_fermi_level_in_mid_gap_eV": -0.5, "growth_for_these_energies": {"favours_the_defect": "most", "chemical_potentials_from_elements_at_0_K_eV": {"Cl": -3.25, "S": -3.35}, "in_equilibrium_with": ["elemental Mg", "solid MgCl₂ from the Materials Project"]}}, "structure": {"cell": {"a": 5.204}, "sites": [["Mg", "4a", 0, 0, 0], ["S", "4b", 0.5, 0.5, 0.5]], "relaxed_in": "r²SCAN", "starting_structure": "a measured one from the Crystallography Open Database"}, "ground_state": {"method": "r²SCAN", "program": "our DFT code", "energy_above_hull_meV_per_atom": 0, "magnetic_order": "none"}, "notes_on_the_results": {"notes": ["The level (+1/0) is shallow: no deeper state of its electron was found by a search that began in PBEsol, and a hydrogen-like model with a calculated band mass of 0.36 free-electron masses binds it by roughly 0.023 eV.", "At a charge of +1, it has 6 Mg at 2.74 Å, where S had 6 Mg at 2.60 Å.", "Cl₂ is taken as no richer than at 1000 K and 1 bar, and all else is at 0 K. With the Fermi level less than 2.40 eV above the valence-band top its energy is below zero, so it would form until it had pushed the Fermi level back.", "The remaining notes are on the crystal's structure and ground state.", "Learned potentials relaxed some other structures of this formula and put them higher, and DFT didn't calculate them, so one may still be lower."]}, "run_times": {"this_property": ["Our DFT code, r²SCAN single point (2 atoms, 6×6×6 k-mesh): 3 s on 4 vCPUs (Intel Xeon).", "Our DFT code, HSE06 single point with band energies (2 atoms, 5×5×5 k-mesh, bands at 3 k-points): 2 s on 16 vCPUs (AMD EPYC 9R45).", "Our DFT code, r²SCAN single point with band energies (2 atoms, 8×8×8 k-mesh, bands at 4 k-points): 6 s on 4 vCPUs (Intel Xeon).", "Our DFT code, r²SCAN DFPT Γ-point phonons, permittivity and Born charges with their ground state (2 atoms, 6×6×6 k-mesh, 6×6×6 k-mesh for the density and further k-points of its own for the field's response): 13 s on 4 vCPUs (Intel Xeon).", "pydefect, finite-size charge corrections, 6 runs: 2 to 3 s each on 4 vCPUs (AMD EPYC), summing to 14 s.", "Its runs, timed or not, include those on the perfect crystal, and any on an element, but not those behind its hull of competing phases."]}}